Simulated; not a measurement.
{"formula": "LaIrSn", "space_group": "P-62m", "property": "plasma frequency and Fermi velocity", "method": {"name": "r²SCAN", "program": "The DFT code and BoltzTraP2 26.3.1", "known_error": "In our tests on 28 metals, its plasma frequencies missed the measured ones by 13% in the median and were mostly too high, most of all in the magnets Fe and FeSn, at 1.7 and 2.6 times the measured."}, "notes": ["BoltzTraP2 interpolated the bands from 228 irreducible k-points. The sums over the Fermi surface are at 300 K, without spin–orbit coupling. The plasma frequency is Drude's, unscreened. All electrons are taken to have one mean free path λ, which isn't calculated. Correlations that make electrons heavier are left out."], "structure": {"cell": {"a": 7.516, "c": 4.242}, "sites": [["La", "3f", 0.4167, 0, 0], ["Ir", "1a", 0, 0, 0], ["Ir", "2d", "1/3", "2/3", 0.5], ["Sn", "3g", 0.7544, 0, 0.5]], "relaxed_in": "r²SCAN", "starting_structure": "a calculated one from the Materials Project"}, "values": {"plasma_frequency_eV": 2.67, "rms_fermi_velocity_1e5_m_per_s": 2.97, "resistivity_times_mean_free_path_1e-16_ohm_m2": 23.5, "lowest_plasma_frequency_eV": 2.57, "highest_plasma_frequency_eV": 2.86, "resistivity_times_mean_free_path_along_best_axis_1e-16_ohm_m2": 19.5, "resistivity_times_mean_free_path_along_worst_axis_1e-16_ohm_m2": 26.2}, "ground_state": {"method": "r²SCAN", "program": "dft", "energy_above_hull_meV_per_atom": 0, "magnetic_order": "none"}, "notes_on_the_results": {"notes": ["The plasma frequency is 2.57 eV in the ab plane and 2.86 along c, with a root mean square of 2.67. On their own k-mesh, these sums have 0.71 states per eV and atom at the Fermi level.", "The resistivity times λ is 26.2 × 10⁻¹⁶ Ω m² in the ab plane and 19.5 along c, with a harmonic mean of 23.5."]}, "run_times": {"this_property": ["r²SCAN single point with band energies (9 atoms, 243 k-points, bands at 42 k-points): 27 s on 4 vCPUs (AMD EPYC).", "r²SCAN single point with band energies, 4 runs (9 atoms, 243 k-points): from 17 s (bands at 108 k-points) to 33 s (bands at 320 k-points) on 16 vCPUs (AMD EPYC), summing to 1.8 min.", "BoltzTraP2, band interpolation and Boltzmann transport, 3 runs (9 atoms, 6 bands): from 4 s (42 irreducible k-points) to 4 s (228 irreducible k-points) on 4 vCPUs (AMD EPYC), summing to 12 s.", "Together these used 31 vCPU-minutes."]}}